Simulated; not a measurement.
{"formula": "C16H24Cl4CuN2", "space_group": "C2", "property": "effective masses", "method": {"name": "r²SCAN+rVV10 without spin–orbit coupling or phonons, as the bare bands' conductivity masses, averaged over each edge's carriers at 300 K", "program": "The DFT code and BoltzTraP2 26.3.1"}, "notes": ["A carrier's mass is the harmonic mean over directions.", "The distance to the next band is the least at one k-point, among the states within 0.1 eV of the edge.", "A density-of-states mass is that of one band with both spins which would hold as many carriers.", "The moments are held in their order, which a real crystal may have lost at 300 K. Another order, even of nearly the same energy, can halve or double a heavy mass.", "Values are capped at 50 mₑ. A heavier mass is only rough, and the interpolation's noise can make it far too light.", "Coordinates of k are in the reciprocal axes of the conventional cell.", "The remaining notes are on the crystal's structure and ground state.", "r²SCAN binds monovalent Cu in halides too weakly against divalent Cu and the metal, by 0.3 to 0.5 eV for each Cu atom in our tests against measurement. So it makes the real CuCl, CuBr and CuI unstable, and halides with less Cu too stable.", "Without a U, the gap in r²SCAN+rVV10 of a compound with moments on an open d shell can be several times too narrow.", "r²SCAN+rVV10 can choose the wrong magnetic order, or give one to a crystal that really has none."], "caution": "Some of these results are doubtful; see the notes after them.", "structure": {"cell": {"a": 10.096, "b": 7.135, "c": 13.676, "beta": 95.25}, "sites": [["N", "4c", 0.1578, 0.0113, 0.1363], ["H", "4c", -0.0056, 0.8247, 0.3449], ["H", "4c", 0.0207, 0.0655, 0.2366], ["H", "4c", 0.0189, 0.2391, 0.5946], ["H", "4c", 0.0861, 0.5813, 0.4615], ["H", "4c", 0.1143, 0.8833, 0.118], ["H", "4c", 0.1089, 0.4796, 0.7119], ["H", "4c", 0.12, 0.1062, 0.0842], ["H", "4c", 0.1279, 0.3659, 0.2118], ["H", "4c", 0.1699, 0.3002, 0.3355], ["H", "4c", 0.1714, 0.0381, 0.508], ["H", "4c", 0.2128, 0.7724, 0.7516], ["H", "4c", 0.2582, 1.0012, 0.1299], ["Cu", "2a", 0, 0.4488, 0], ["C", "4c", 0.1013, 0.8063, 0.3586], ["C", "4c", 0.1257, 0.2581, 0.6075], ["C", "4c", 0.129, 0.0664, 0.2381], ["C", "4c", 0.1525, 0.6701, 0.4242], ["C", "4c", 0.1765, 0.3946, 0.6731], ["C", "4c", 0.1817, 0.2632, 0.2595], ["C", "4c", 0.1861, 0.9198, 0.3095], ["C", "4c", 0.2108, 0.1456, 0.5586], ["Cl", "4c", 0.0323, 0.6602, 0.8828], ["Cl", "4c", 0.1233, 0.2285, 0.9313]], "relaxed_in": "r²SCAN+rVV10", "starting_structure": "a measured one from the Crystallography Open Database"}, "values": {"electron_mass_mₑ": 32, "electron_masses_by_direction_mₑ": {"along b": 12, "along a": "over 50", "normal to the ab plane": "over 50"}, "electron_density_of_states_mass_mₑ": 11, "effective_density_of_conduction_states_at_300_K_per_cm3": 9e+20, "conduction_bottom_at": "zone-boundary point k = (0.5, 0.5, 0)", "distance_to_the_next_conduction_band_of_its_spin_eV": 2.42, "distance_to_the_conduction_bottom_of_the_other_spin_eV": 2.51, "hole_mass_mₑ": 23, "hole_masses_by_direction_mₑ": {"along b": 8.3, "along a": "over 50", "normal to the ab plane": "over 50"}, "hole_density_of_states_mass_mₑ": 6.7, "effective_density_of_valence_states_at_300_K_per_cm3": 4.3e+20, "valence_top_at": "zone-boundary point k = (1, 0, 0)", "distance_to_the_next_valence_band_of_its_spin_eV": 0.64, "distance_to_the_valence_top_of_the_other_spin_eV": 0.39}, "ground_state": {"method": "r²SCAN+rVV10", "program": "dft", "energy_above_hull_meV_per_atom": 104, "magnetic_order": "ferromagnetic", "kind_of_order_is_decided_in_this_method": false}, "notes_on_the_results": {"notes": ["Electrons, whose edge lies at the zone-boundary point k = (0.5, 0.5, 0): 12.0 mₑ along b, 110 along a and 7100 normal to the ab plane, with a harmonic mean of 32.4. Their density-of-states mass, that of one band with both spins which would hold as many carriers as all their valleys do, is 10.9 mₑ. At the edge's own wavevector, the next band of its spin lies 2.66 eV higher. Among the states within 0.1 eV of the edge, that vertical distance falls to about 2.42 eV. The other spin's edge lies about 2.51 eV higher.", "Holes, whose edge lies at the zone-boundary point k = (1, 0, 0): 8.34 mₑ along b, 79 along a and 1700 normal to the ab plane, with a harmonic mean of 22.5. Their density-of-states mass, that of one band with both spins which would hold as many carriers as all their valleys do, is 6.67 mₑ. At the edge's own wavevector, the next band of its spin lies 0.65 eV lower. Among the states within 0.1 eV of the edge, that vertical distance falls to about 0.64 eV. The other spin's edge lies about 0.39 eV lower.", "The gap of these bands, 1.29 eV, is well under HSE06's, 2.96, but HSE06 can overstate the gaps of such compounds, so either may be the nearer.", "The remaining notes are on the crystal's structure and ground state.", "Its volume ends 7% smaller than in the measured structure from which it began. The calculation leaves out thermal and zero-point expansion.", "The magnetic order is undecided, since the lowest states are too close to rank with confidence.", "The gap depends on the order: in r²SCAN+rVV10 and on the same k-points, another state, with opposed spins and no net moment, has a gap that is 0.06 eV wider."], "on_the_method": {"known_error": "We have no test on magnets or on crystals of molecules or on bands as narrow as its electrons' and holes', whose masses depend strongly on the functional, and whose real carriers often hop as small polarons."}}, "run_times": {"this_property": ["r²SCAN+rVV10 single point with band energies, 5 runs (47 atoms, 108 k-points, spin-polarised): from 39 s (bands at 1 k-point) to 2.3 min (bands at 320 k-points) on 16 vCPUs, summing to 7.4 min.", "BoltzTraP2, band interpolation and Boltzmann transport (47 atoms, 3 bands, 44 irreducible k-points): 3 s on 4 vCPUs (AMD EPYC).", "Together these used 2.0 vCPU-hours."]}}